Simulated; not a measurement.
{"formula": "Sc2Co3Al", "space_group": "R-3m", "property": "magnetic ordering temperature, exchange couplings and magnons", "method": {"name": "r²SCAN linear response, with a classical Monte Carlo", "program": "The DFT code and UppASD 6.0.2"}, "notes": ["The spins are turned slightly, with all the electrons free to relax, and the energy is mapped on E = −Σ J e·e over pairs of unit vectors, so a positive J favours parallel spins.", "The Curie–Weiss temperature is much rougher than an ordering temperature, and can have the wrong sign where couplings compete.", "A coupling's neighbours are the number of such pairs that an atom of its first site has, on average.", "The remaining notes are on the crystal's structure and ground state.", "r²SCAN puts the magnetic metals Cr, Fe and Co too low in energy beside many of their compounds, so one that has been made can seem unstable, most of all where that element is among its competing phases.", "r²SCAN can give a metal moments that are too large, or that the real one lacks, and can choose the wrong order."], "caution": "Some of these results are doubtful; see the notes after them.", "structure": {"cell": {"a": 4.94, "c": 12.482}, "sites": [["Sc", "6c", 0, 0, 0.3817], ["Co", "9d", 0.5, 0, 0.5], ["Al", "3a", 0, 0, 0]], "relaxed_in": "r²SCAN", "starting_structure": "a calculated one from the Materials Project"}, "values": {"neel_temperature_K": 691, "mean_field_temperature_K": 1170, "curie_weiss_temperature_K": 1160, "model_keeps_the_order": true, "magnon_bandwidth_meV": 733, "fastest_magnon_speed_km_per_s": 12, "slowest_magnon_speed_km_per_s": 5.1, "mean_spins_with_what_they_induce_μB": {"Co": 1.21}, "chief_couplings": [{"pair": "Co–Co", "distance_Å": 2.47, "neighbours": 4, "spins": "parallel", "J_meV": 66.6}, {"pair": "Co–Co", "distance_Å": 4.28, "neighbours": 4, "spins": "parallel", "J_meV": 1.7}, {"pair": "Co–Co", "distance_Å": 4.4, "neighbours": 4, "spins": "opposed", "J_meV": -4.9}, {"pair": "Co–Co", "distance_Å": 4.94, "neighbours": 2, "spins": "parallel", "J_meV": 2.3}, {"pair": "Co–Co", "distance_Å": 4.94, "neighbours": 4, "spins": "parallel", "J_meV": 1.7}, {"pair": "Co–Co", "distance_Å": 5.04, "neighbours": 2, "spins": "opposed", "J_meV": 8.0}, {"pair": "Co–Co", "distance_Å": 5.04, "neighbours": 4, "spins": "opposed", "J_meV": 1.6}, {"pair": "Co–Co", "distance_Å": 5.62, "neighbours": 8, "spins": "opposed", "J_meV": 1.4}]}, "ground_state": {"method": "r²SCAN", "program": "dft", "energy_above_hull_meV_per_atom": 13, "magnetic_order": "antiferromagnetic", "kind_of_order_is_decided_in_this_method": false}, "notes_on_the_results": {"notes": ["In this calculation it is a metal. The moment on Sc (0.24 μB) counts as induced, and not as a spin. Induced moments are by Hirshfeld's partitioning.", "All of one atom's couplings add up to: Co +301 meV. In such a sum each counts as positive where it favours this order. The model fades them out between 12 and 24 Å, and each sum is of the faded ones, though the chief couplings are given whole. In the model, parallel spins lie 1.4 meV per spin above this order, with the structure held.", "In the model this order is stable against every small turn, so no spiral, canting or other order lies lower.", "The magnons are from linear spin-wave theory without anisotropy. The higher magnons would be broadened by the electrons' spin flips.", "The response is on a k-mesh of 500 points, with a smearing of 0.1 eV.", "A metal's distant couplings converge slowly. In our test on 142 metals of up to 16 atoms, by the force theorem, a k-mesh 1.5 times as fine, with the couplings faded out by 36 Å, changed the mean-field temperature by a median 1%. It changed those stiffnesses and magnon speeds that we would give as values by a median 3%, and one in ten by over 14%, and it reversed the order's stability against small turns in 9 of the metals.", "The remaining notes are on the crystal's structure and ground state.", "The crystal lies 13 meV per atom above another structure of this formula, one from Alexandria in space group P6_3/mmc.", "The magnetic order is undecided, since the lowest states are too close to rank with confidence."]}, "run_times": {"this_property": ["r²SCAN single point (12 atoms, 108 k-points, spin-polarised, light settings): 17 s on 4 vCPUs (Intel Xeon).", "r²SCAN single point with exchange couplings (12 atoms, 500 k-points, spin-polarised): 10 min on 8 vCPUs (Intel Xeon).", "UppASD, classical Heisenberg Monte Carlo temperature scan with the model's ground state and spin waves (6 spins and 5,946 couplings per cell, supercells of some thousands of spins): 9.3 min on 4 vCPUs (AMD EPYC).", "Together these used 2.0 vCPU-hours."]}}